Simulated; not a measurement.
{"formula": "Ni4CuGe", "space_group": "C2/m", "property": "Bader charges", "method": {"name": "r²SCAN, with Bader's analysis of the density", "program": "our DFT code", "known_error": "In our tests on over 100 crystals, our DFT code's and VASP's mean charges of an element differed by 0.01 e in the median, and by about 0.3 e at most, in perchlorates, where our DFT code's match a calculation with all the electrons."}, "notes": ["A Bader charge is not an oxidation state: in a salt it's usually smaller, and in an alloy it also counts how the atoms share the space.", "Our own script averages the atoms' charges, and gives any maximum of the density on a bond between two like atoms of a non-metal or metalloid to those atoms.", "Electrons between the atoms, as in an electride, count as an atom's unless the density has a maximum there."], "structure": {"cell": {"a": 7.855, "b": 3.497, "c": 5.053, "beta": 107.98}, "sites": [["Ni", "4i", 0.3338, 0, 0.1661], ["Ni", "4i", 0.3342, 0, 0.6676], ["Cu", "2a", 0, 0, 0], ["Ge", "2c", 0, 0, 0.5]], "relaxed_in": "r²SCAN", "starting_structure": "a calculated one from the Alexandria database"}, "values": {"mean_charges_e": {"Ni": -0.05, "Cu": 0.04, "Ge": 0.17}, "mean_basin_volumes_Å3": {"Ni": 10.7, "Cu": 10.5, "Ge": 12.5}}, "ground_state": {"method": "r²SCAN", "program": "our DFT code", "energy_above_hull_meV_per_atom": 81, "magnetic_order": "none"}, "run_times": {"this_property": ["Our DFT code, r²SCAN single point with Bader charges (6 atoms, 1,470 k-points): 80 s on 4 vCPUs (Intel Xeon)."]}}